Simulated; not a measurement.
{"title": "Ligand's substitution by a radical, on hydroxylated monoclinic ZrO₂(-111), with 4.5 bridging OH per nm²: first ZrCp(NMe₂)₃ binds at O–H and loses NMe₂ as HNMe₂; and in this step the radical OH replaces the grafted group's NMe₂, which leaves as a radical", "sort": "ligand's substitution by a radical", "process": "Steps of this sort occur in a plasma's half-cycle of atomic layer deposition. These molecules and this surface are one of many combinations that were calculated for comparison, and need not be a working process.", "equation": "O–Zr(C₅H₅)(NMe₂)₂* + OH → O–Zr(C₅H₅)(NMe₂)(OH)* + NMe₂", "notation": "A star marks what is bound to the surface. The atoms before a grafted atom count the surface's hydrogens that its ligands have taken, and it may be bonded to more. Cp is cyclopentadienyl and NMe₂ is dimethylamido.", "surface": "hydroxylated monoclinic ZrO₂(-111), with 4.5 bridging OH per nm², carrying the product of O–H* + ZrCp(NMe₂)₃ → O–Zr(C₅H₅)(NMe₂)₂* + HNMe₂. Its Zr atom is bonded to two O of the face's own", "molecules": ["ZrCp(NMe₂)₃, (cyclopentadienyl)tris(dimethylamido)zirconium", "OH, hydroxyl radical"], "series": [{"series": "on several surfaces: first ZrCp(NMe₂)₃ binds at X–H and loses NMe₂ as HNMe₂; and in this step the radical OH replaces the grafted group's NMe₂, which leaves as a radical", "what_changes": "the surface", "here": "hydroxylated monoclinic ZrO₂(-111), with 4.5 bridging OH per nm²"}, {"series": "on hydroxylated monoclinic ZrO₂(-111), with 4.5 bridging OH per nm²: first a precursor of Zr binds at O–H and loses NMe₂ as HNMe₂; and in this step the radical OH replaces the grafted group's NMe₂, which leaves as a radical", "what_changes": "the rest of the precursor", "here": "ZrCp(NMe₂)₃"}, {"series": "on hydroxylated monoclinic ZrO₂(-111), with 4.5 bridging OH per nm²: first ZrCp(NMe₂)₃ binds at O–H and loses NMe₂ as HNMe₂; and in this step the radical R replaces the grafted group's NMe₂, which leaves as a radical", "what_changes": "the radical R", "here": "OH"}], "method": {"slab": "The slab was cut from the bulk crystal, with 3 trilayers, of which the lowest is held. Water was split on it, at places that were sought with the learned potential PET-MAD and ranked in r²SCAN+rVV10. Its back has the same ending, which is held too. The cell has r²SCAN+rVV10's own lattice constants. Every OH bridges two Zr, whereas half of those on the like face of HfO₂ are terminal, so the two differ in their sites as well as their cation. For this record DFT relaxed all but the 45 held atoms of the slab's 154 (Zr₃₇C₉H₂₈N₂O₇₈), in a periodic cell of 11.97 by 12.18 Å at 114° (1.33 nm²) that is 27.5 Å high.", "dft": "Plane-wave PAW DFT in our DFT code, with a cutoff of 540 eV (around which the plane waves fade out), the Γ point alone, Gaussian smearing of 0.01 eV and a dipole correction. Each gas is one molecule in a box, at the same cutoff. Structures were converged on r²SCAN+rVV10's own forces, to 0.03 eV/Å unless a doubt says otherwise, by our optimiser, in which a learned potential only chooses the next point. Each energy is then a single point with a search for lower electronic states, magnetic ones included. The values in HSE06-D3(BJ), rev-vdW-DF2, RPBE and ωB97M-V are such single points on r²SCAN+rVV10's structures, and not those methods' own minima or saddles. RPBE has no dispersion term, so can put a state that dispersion binds, as it does a large adsorbed molecule, far too high.", "search": "Paths were searched with the potential PET-MAD (PET-MAD-S 1.6, learned from r²SCAN without spin), with D3(BJ) added. From 2 choices of reacting atoms it relaxed 160 poses with the bonds half made, tried to climb from 32 of them to saddles, and drove the bonds from 52 other starts, and found 0 paths. A path, or another reaction altogether, may exist.", "zero_point_terms": "They are harmonic, from the vibrations of 13 atoms at and around the reacting bonds, with all the others held. Each is for r²SCAN+rVV10's own states, and needn't suit a method whose value is between others.", "warnings": "The optimiser's points go through the program's interface for dynamics, which can warn of a trajectory's energy whenever the search jumps to an unrelated structure. A real change of electronic state at a given structure shows against its single point, and is then listed as a doubt."}, "known_errors": ["This sort of step hasn't been checked against measurements. Where 17 of our saddles' energies from the gas were set against experiments, mostly for small molecules on silicon and metals, r²SCAN+rVV10 was off by 0.38 eV on average (70% of their mean size), and too low in 16. On the same structures the error was 0.30 eV (55%) in rev-vdW-DF2, 0.28 eV (51%) in RPBE.", "In 97 random steps of this kind, searched with one potential, a second search with twice the tries found a path more than 0.1 eV lower, or one with no barrier, in 16, where barriers averaged 0.9 eV. Three slower ones hadn't ended, and neither search can find a mechanism that wasn't among its routes.", "On our structures, mostly of non-metals, VASP's single points repeated 133 of r²SCAN+rVV10's barriers to 0.008 eV on average (1% of their mean size), and 159 reaction energies to 0.012 eV (1%). A finer k-mesh moved such values by under 0.01 eV on average (under 1%), and by 0.17 eV at most.", "Energies are electronic ones, extrapolated to no smearing, with no zero-point, thermal or entropy terms and no spin–orbit coupling. They hold for this slab and coverage, and the slab's size wasn't varied for this case."], "reacting_bonds": {"where_the_product's_search_began": "at the grafted Zr", "bonds_to_form": ["Zr126–O155"], "bonds_to_break": ["Zr126–N147"]}, "outcome": "No path for this step was found, so the barrier is unknown. One search ended thus: “The search with the potential found no path.” The product is the lowest that a separate search with the potential found, relaxed by DFT.", "values": [{"quantity": "barrier", "definition": "No path was found.", "eV": null}, {"quantity": "reaction energy", "definition": "The energy of the products apart less that of the reactants apart. It's negative where the step releases energy.", "eV": {"r²SCAN+rVV10": -2.22, "HSE06-D3(BJ)": -2.07, "rev-vdW-DF2": -2.25, "RPBE": -2.82, "ωB97M-V": -2.07}, "agreement": "The slab's 4 methods with dispersion agree on the sign, and span 0.18 eV, or 8% of r²SCAN+rVV10's value. RPBE, without dispersion, has the same sign as r²SCAN+rVV10.", "zero_point_term_to_add_eV": {"r²SCAN+rVV10": -0.02}}], "states": {"about": "All of these are r²SCAN+rVV10's, unless a key names another method. An atom's number is its place in the cell, and a bonded neighbour is any atom within about 1.3 times the sum of the covalent radii, which at a saddle can be a mere contact. Stiff vibrations are the harmonic ones above 1300 cm⁻¹, of the atoms around the reacting bonds alone. Atoms' moments are Hirshfeld's. A slab's gap and edges are those of the whole thin slab at its k-points, surface states and underside included, so they aren't the material's own. Where a molecule has no bound empty level, its LUMO is a state of its box. The dipole is the whole cell's, and is positive where its positive end is on top.", "in_order": [{"state": "the surface before the step", "is": "a minimum", "lengths_Å": {"Zr126–N147": 2.27}, "bonded_neighbours_Å": {"Zr126": "O119 1.93, O107 2.21, N138 2.24, N147 2.27, C129 2.60, C130 2.60, C128 2.60, C131 2.61, C127 2.63, C137 2.86", "N147": "C148 1.47, C146 1.47, Zr126 2.27, Zr103 2.48"}, "bader_charges_e": {"Zr126": 2.38, "N147": -1.24}, "gap_eV": {"r²SCAN+rVV10": 3.81, "HSE06-D3(BJ)": 4.78}, "band_edges_from_the_vacuum_eV": {"r²SCAN+rVV10": {"highest_filled": -5.74, "lowest_empty": -1.93}, "HSE06-D3(BJ)": {"highest_filled": -6.28, "lowest_empty": -1.5}}, "dipole_e_Å": 0.14}, {"state": "the arriving gas", "is": "a molecule of HO", "stiff_vibrations_per_cm": [3717], "bonded_neighbours_Å": {"O155": "H156 0.97"}, "bader_charges_e": {"O155": -0.56}, "moments_muB": {"molecule": 1.0, "O155": 0.96}, "homo_lumo_gap_eV": {"r²SCAN+rVV10": 2.34, "HSE06-D3(BJ)": 4.1}}, {"state": "the surface after the step", "is": "a minimum", "lengths_Å": {"Zr126–O155": 2.13}, "stiff_vibrations_per_cm": [3854], "bonded_neighbours_Å": {"Zr126": "O119 1.93, O155 2.13, O107 2.19, N138 2.21, C128 2.57, C129 2.58, C131 2.59, C130 2.59, C127 2.60", "O155": "H156 0.96, Zr126 2.13, Zr103 2.19"}, "bader_charges_e": {"Zr126": 2.43, "O155": -1.28}, "gap_eV": {"r²SCAN+rVV10": 3.91, "HSE06-D3(BJ)": 4.93}, "band_edges_from_the_vacuum_eV": {"r²SCAN+rVV10": {"highest_filled": -5.78, "lowest_empty": -1.88}, "HSE06-D3(BJ)": {"highest_filled": -6.38, "lowest_empty": -1.45}}, "dipole_e_Å": 0.15, "other_bonds_since_the_reactants": "Zr103–O155 formed"}, {"state": "the leaving gas", "is": "a molecule of C₂H₆N", "bonded_neighbours_Å": {"N147": "C148 1.43, C146 1.43"}, "bader_charges_e": {"N147": -0.78}, "moments_muB": {"molecule": 1.0, "N147": 0.74}, "homo_lumo_gap_eV": {"r²SCAN+rVV10": 3.26, "HSE06-D3(BJ)": 4.39}}]}, "structures": {"about": "Positions in Å of the reacting groups and the atoms that hold them, with the vacuum along +z. The slab is periodic in its plane, so two bonded atoms may be printed a cell apart. The minima and saddles are r²SCAN+rVV10's.", "the surface before the step": "Zr103 10.73 3.62 14.84; Zr126 9.16 1.52 17.33; C146 9.22 4.61 17.65; N147 10.16 3.55 17.25; C148 11.38 3.76 18.05; H149 9.61 5.60 17.39; H150 9.04 4.59 18.73; H151 8.25 4.50 17.14; H152 11.97 4.61 17.66; H153 11.13 4.01 19.09; H154 12.02 2.88 18.07", "the surface after the step": "Zr103 10.74 3.64 14.77; Zr126 9.21 1.61 17.25; O155 10.14 3.49 16.87; H156 9.86 4.31 17.27"}, "run_times": ["search for the lowest product with the learned potential PET-MAD and D3(BJ), 2 runs (156 to 164 atoms): 526 to 847 s each on 16 vCPUs (AMD EPYC, Intel Xeon).", "first guesses at the step's saddles with the learned potential PET-MAD and D3(BJ) (164 atoms): 663 s on 16 vCPUs (AMD EPYC).", "relaxations with a learned potential, and not DFT (154 atoms): 50 s on one shared H100.", "checks of the proposed structures with the learned potential PET-MAD and D3(BJ) (164 atoms): 65 s on 8 vCPUs (AMD EPYC).", "r²SCAN+rVV10 relaxation in our DFT code, with the learned potential PET-MAD choosing the steps, 9 runs (126 to 154 atoms): 38 to 148 s each on 16 vCPUs (AMD EPYC).", "r²SCAN+rVV10 single point in our DFT code, with a search for lower electronic states, 9 runs (126 to 154 atoms): 76 to 150 s each on 16 vCPUs (AMD EPYC).", "r²SCAN+rVV10 relaxation of a molecule in our DFT code, with the learned potential PET-MAD choosing the steps (38 atoms): 38 s on 16 vCPUs (AMD EPYC).", "r²SCAN+rVV10 single point of a molecule in our DFT code, with a search for lower electronic states (38 atoms): 39 s on 16 vCPUs (AMD EPYC).", "search for the step's paths with the learned potential PET-MAD and D3(BJ) (156 atoms): 12,246 s on 16 vCPUs (AMD EPYC).", "r²SCAN+rVV10 relaxation of a molecule in our DFT code, with the learned potential PET-MAD choosing the steps, 2 runs (2 to 9 atoms): 30 to 234 s each on 8 vCPUs (AMD EPYC, Intel Xeon).", "r²SCAN+rVV10 single point of a molecule in our DFT code, with a search for lower electronic states, 2 runs (2 to 9 atoms): 20 to 52 s each on 8 vCPUs (AMD EPYC, Intel Xeon).", "rev-vdW-DF2 single point of a molecule in our DFT code, with a search for lower electronic states, 2 runs (2 to 9 atoms): 20 to 39 s each on 8 vCPUs (AMD EPYC, Intel Xeon).", "RPBE single point of a molecule in our DFT code, with a search for lower electronic states, 2 runs (2 to 9 atoms): 9 to 25 s each on 8 vCPUs (AMD EPYC, Intel Xeon).", "HSE06-D3(BJ) single point of a molecule in our DFT code, with a search for lower electronic states, 2 runs (2 to 9 atoms): 11 to 30 s each on 8 vCPUs (AMD EPYC, Intel Xeon).", "ωB97M-V single point of a molecule in our DFT code, with a search for lower electronic states, 2 runs (2 to 9 atoms): 33 to 92 s each on 8 vCPUs (AMD EPYC, Intel Xeon).", "rev-vdW-DF2 single point in our DFT code, with a search for lower electronic states, 2 runs (147 to 154 atoms): 59 to 68 s each on 16 vCPUs (AMD EPYC).", "RPBE single point in our DFT code, with a search for lower electronic states, 2 runs (147 to 154 atoms): 37 to 55 s each on 16 vCPUs (AMD EPYC).", "HSE06-D3(BJ) single point in our DFT code, with a search for lower electronic states (154 atoms): 18 s on one H200.", "ωB97M-V single point in our DFT code, with a search for lower electronic states (154 atoms): 45 s on one H200.", "HSE06-D3(BJ) single point in our DFT code, with a search for lower electronic states (147 atoms): 20 s on one H100.", "ωB97M-V single point in our DFT code, with a search for lower electronic states (147 atoms): 52 s on one H100.", "r²SCAN+rVV10 force constants by finite differences in our DFT code, 2 runs (147 to 154 atoms): 306 to 1,154 s each on 16 vCPUs (AMD EPYC, Intel Xeon).", "r²SCAN+rVV10 force constants by finite differences in our DFT code, 2 runs (2 to 9 atoms): 64 to 737 s each on 8 vCPUs (AMD EPYC, Intel Xeon).", "r²SCAN+rVV10 search for saddles and their ends in our DFT code, with the learned potential PET-MAD choosing the steps (156 atoms): 42,436 s on 16 vCPUs (Intel Xeon)."]}